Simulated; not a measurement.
{"formula": "Eu2TeI2", "space_group": "R-3m", "property": "band gap", "method": {"name": "HSE06, without phonons or spin–orbit coupling", "program": "our DFT code", "known_error": "In our tests on three rock-salt chalcogenides of divalent europium, HSE06's gap was 1 to 1.5 eV narrower than the measured one, and we have no test on its other compounds."}, "notes": ["The least direct gap is taken within one spin.", "With divalent europium this gap depends on the code: VASP's is usually about 0.3 eV narrower than our DFT code's.", "Spin–orbit coupling, which is left out, may narrow this gap.", "In our tests on 207 iodides, it took 0.2 eV off the gap in the median, and up to 0.5.", "HSE06 with spin–orbit coupling isn't set up here for magnets.", "Coordinates of k are in the reciprocal axes of the conventional cell.", "The remaining notes are on the crystal's structure and ground state.", "r²SCAN can make the volume of a compound of divalent Eu 5% too small.", "r²SCAN puts europium's filled 4f states too high, so the real gap may be much wider than r²SCAN's.", "The ground state's two gaps alone don't show whether spin–orbit coupling has inverted the bands.", "r²SCAN+rVV10 can choose the wrong magnetic order, or give one to a crystal that really has none."], "caution": "The crystal's structure or ground state is in some doubt; see the notes after the results.", "structure": {"cell": {"a": 4.619, "c": 32.3}, "sites": [["Eu", "6c", 0, 0, 0.3918], ["Te", "3a", 0, 0, 0], ["I", "6c", 0, 0, 0.2184]], "relaxed_in": "r²SCAN+rVV10", "starting_structure": "a calculated one from the Alexandria database"}, "values": {"band_gap_eV": 1.97, "gap_type": "indirect", "valence_top_at": "Γ", "conduction_bottom_at": "zone-boundary point k = (0, 0.5, 1)", "least_direct_gap_eV": 2.24, "least_direct_gap_at": "zone-boundary point k = (0.5, 0, 0.5)", "band_gap_with_spin_orbit_eV": null}, "ground_state": {"method": "r²SCAN+rVV10", "program": "our DFT code", "energy_above_hull_meV_per_atom": 9, "band_gap_eV": 0.34, "band_gap_with_spin_orbit_eV": 0.18, "magnetic_order": "ferromagnetic", "kind_of_order_is_decided_in_this_method": false}, "notes_on_the_results": {"notes": ["Both edges belong to the majority spin.", "The remaining notes are on the crystal's structure and ground state.", "The magnetic order is undecided, since the lowest states are too close to rank with confidence."]}, "run_times": {"this_property": ["Our DFT code, HSE06 single point with band energies (5 atoms, 49 k-points, bands at 3 k-points, spin-polarised): 23 s on 16 vCPUs (AMD EPYC)."]}}